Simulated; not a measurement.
{"formula": "YB3O6", "space_group": "Ibam", "property": "point defect", "of": {"defect": "interstitial O"}, "method": {"name": "DD-RSH-CAM supercell at one k-point, with the atoms held where r²SCAN left them after a search in PBEsol, and corrected for its size", "program": "VASP 6.6.1, with our DFT code for the band gap and the permittivities, and pydefect 0.10.1 for the correction"}, "notes": ["Charges from 0 to −2 were calculated, in a supercell of 80 atoms whose images lie 9.8 Å apart. There, at one mean-value k-point, away from Γ, VASP relaxed nine defect structures with PBEsol, and then, with r²SCAN, the best at each charge that the defect held. A relaxation stops, often at its first step in the second functional, once it is predicted to gain under 4 meV more in the first or 8 meV in the second, and that gain is counted. One that runs out of steps may have up to 50 meV left. The size correction (after Kumagai and Oba) uses a static permittivity of 7.4 to 8.9 by axis.", "Each charge's spin was chosen at a k-point that splits degenerate levels, and in PBEsol unless another came close there, so a higher one may be the true one. Only its likeliest places were calculated, so a lower one may have been missed. Only the nearest neighbours are listed, so longer bonds may be left out.", "In our tests on nine oxides of Zn, Cd or main-group metals, DD-RSH-CAM's gap was always wider than the measured one, by 0.7 eV on average. So this gap may be too wide, and levels may lie nearer one edge or both than is given.", "The remaining notes are on the crystal's structure and ground state.", "The gap in r²SCAN is typically 20 to 30% too narrow, by our tests."], "caution": "Some of these results are doubtful; see the notes after them.", "structure": {"cell": {"a": 6.062, "b": 8.327, "c": 7.759}, "sites": [["Y", "4a", 0, 0, 0.25], ["B", "4b", 0.5, 0, 0.25], ["B", "8j", 0.1199, 0.3142, 0], ["O", "8j", 0.0664, 0.1588, 0], ["O", "16k", 0.1529, 0.3997, 0.1519]], "relaxed_in": "r²SCAN", "starting_structure": "a calculated one from the Materials Project"}, "values": {"host_band_gap_eV": 9.14, "stable_charges": [0, -1, -2], "further_charges_may_be_stable": true, "transition_levels": [{"charges": "0/-1", "above_valence_band_eV": 3.21, "below_conduction_band_eV": 5.93}, {"charges": "-1/-2", "above_valence_band_eV": 3.62, "below_conduction_band_eV": 5.52}]}, "ground_state": {"method": "r²SCAN", "program": "our DFT code", "energy_above_hull_meV_per_atom": 0, "magnetic_order": "none"}, "notes_on_the_results": {"notes": ["VASP then ran DD-RSH-CAM on three of the defect's structures and on the perfect cell, with the atoms held. Those are the states that were stable in r²SCAN or might become so, and the hybrid hasn't tested any other charge. The valence-band top is the perfect cell's highest level, moved by r²SCAN's step from its k-point to the true top, and the gap of 9.1 eV is DD-RSH-CAM's by our DFT code. DD-RSH-CAM's share of exact exchange falls from 100% at short range to 33% at long range, which is the inverse of the crystal's electronic permittivity, and is half way between at 0.3 Å.", "As the Fermi level rises through the gap, the defect's charge goes from 0 to −1, then −2. (0/−1) lies 3.21 eV above the valence-band top and 5.93 eV below the conduction-band bottom. (−1/−2) lies 3.62 eV above the valence-band top and 5.52 eV below the conduction-band bottom. No positive state was found to be stable in the gap.", "Counting from the valence-band top, the study from r²SCAN's energies, in HSE06's gap of 6.9 eV, has (0/−1) at 1.59 eV; (−1/−2) at 2.20 eV. That puts (0/−1) 5.34 eV and (−1/−2) 4.73 eV below HSE06's conduction-band bottom.", "At a charge of −2, it has 2 B at 1.42 to 1.45 Å, and one O atom has moved 0.8 Å away from it. At a charge of −1, with one unpaired electron and 89% of the atoms' spin on two O, it has 2 B at 1.47 Å, and one O atom has moved 0.7 Å away from it. At a charge of 0, it has 2 B at 1.48 to 1.59 Å and 1 O at 1.56 Å.", "At a charge of 0, DD-RSH-CAM leaves a force of 2.3 eV/Å, net of any in the perfect cell, on an atom, so that state might gain up to some tenths of an eV by relaxing.", "No run was made at a positive charge, since the search stops where PBEsol shows no level of the defect's own for more holes, so such a state isn't ruled out.", "Another form of this crystal is 1 meV per atom lower, so this one may be unstable to a distortion that this supercell can't hold.", "The remaining notes are on the crystal's structure and ground state.", "The crystal's relaxation began in space group C2/c with 20 atoms in the primitive cell, and ended within 0.03 Å of the higher symmetry of space group Ibam."], "on_the_method": {"known_error": "This sort of defect wasn't checked systematically, but donors' levels deeper than 0.1 eV were 0.4 eV from measured ones on average, and anion vacancies' 0.2 eV."}}, "run_times": {"this_property": ["Our DFT code, r²SCAN DFPT permittivity and Born charges with their ground state (20 atoms, 45 k-points, further k-points of its own for the field's response): 10 s on 16 vCPUs (AMD EPYC).", "Our DFT code, RPA@r²SCAN dielectric matrix at one q-point with its ground state (20 atoms, 3 k-points, 817 empty bands, 150 eV screening cutoff): 18 s on 16 vCPUs (Intel Xeon).", "Our DFT code, DD-RSH-CAM single point (20 atoms, 3×3×3 k-mesh): 24 s on 16 vCPUs (Intel Xeon).", "Our DFT code, DD-RSH-CAM's screened stand-in single point with band energies (20 atoms, 3×3×3 k-mesh, bands at 1 k-point): 52 s on 16 vCPUs (Intel Xeon).", "Our DFT code, r²SCAN single point (20 atoms, 45 k-points): 13 s on 4 vCPUs (Intel Xeon).", "Our DFT code, r²SCAN single point (20 atoms, 6×6×6 k-mesh): 7 s on 16 vCPUs (AMD EPYC).", "Our DFT code, HSE06 single point with band energies (20 atoms, 3×3×3 k-mesh, bands at 1 k-point): 21 s on 16 vCPUs (AMD EPYC).", "Our DFT code, r²SCAN single point with band energies (20 atoms, 100 k-points, bands at 4 k-points): 10 s on 4 vCPUs (Intel Xeon).", "Our DFT code, r²SCAN DFPT Γ-point phonons, permittivity and Born charges with their ground state (20 atoms, 45 k-points, further k-points of its own for the field's response): 19 s on 16 vCPUs (AMD EPYC).", "pydefect, finite-size charge corrections, 8 runs: 2 to 3 s each on 4 vCPUs, summing to 19 s.", "Its runs, timed or not, include those on the perfect crystal, and the semilocal search for the defect's structures."]}}